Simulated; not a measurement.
{"formula": "V4Pd5Pt4", "space_group": "I4/m", "property": "magnetic ground state among collinear orders", "method": {"name": "r²SCAN", "program": "dft", "known_error": "On metals of V to Ni other than oxides and halides in our tests, it told rightly whether a magnet has a net moment or is an antiferromagnet in 82 of 96, made strong magnets' net moments 14% too large on average, and gave moments to 13 of 22 that have no magnetic order. Its competing phases and elements may have used any of our builds. Put on one zero, their energies agreed within 0.13 meV per atom in nine of ten, but about one magnetic run in fifty ended in another state."}, "notes": ["The moments are spins alone, and a site's is that within a sphere whose radius is about 0.4 of its atom's shortest bond.", "The values with spin–orbit coupling rest on a further run, with no atom moved and the spins started along c. All the others leave it out.", "Plain r²SCAN's moments in the antiferromagnetic metals that we tested were about right where the measured ones are large, but 1 to 2 μB too high where those are about 2 μB or less. Plain r²SCAN also gives moments, small or large, to many metals that have no magnetic order."], "caution": "Some of these results are doubtful; see the notes after them.", "structure": {"cell": {"a": 9.839, "c": 3.921}, "sites": [["V", "8h", 0.1503, 0.2363, 0], ["Pd", "2a", 0, 0, 0], ["Pd", "8h", 0.3103, 0.4547, 0], ["Pt", "8h", 0.0844, 0.6239, 0]], "relaxed_in": "r²SCAN", "starting_structure": "a calculated one from the Alexandria database"}, "values": {"magnetic_order": "antiferromagnetic", "kind_of_order_is_decided_in_this_method": true, "net_moment_μB_per_formula_unit": 0.0, "site_moments_μB": {"V": [1.5, -1.5], "Pt": [0.03, -0.03]}, "with_spin_orbit": {"sizes_of_spin_moments_μB": {"V": 1.48}}, "without_it_on_the_same_k_points": {"sizes_of_spin_moments_μB": {"V": 1.5}}, "list_of_orders": [{"order": "the ground state's order (spins opposed in none of the V–V pairs at 2.80 Å and half at 3.90 Å)", "energy_meV_per_magnetic_atom": -10.8}, {"order": "spins opposed in none of the V–V pairs at 2.80 Å and 1/4 at 3.90 Å", "energy_meV_per_magnetic_atom": -6.4}, {"order": "parallel spins", "energy_meV_per_magnetic_atom": 0}, {"order": "spins opposed in half of the V–V pairs at 2.80 Å and all at 3.90 Å", "energy_meV_per_magnetic_atom": 0.3}, {"order": "spins opposed in all of the V–V pairs at 2.80 Å and none at 3.90 Å", "energy_meV_per_magnetic_atom": 51}]}, "ground_state": {"method": "r²SCAN", "program": "dft", "energy_above_hull_meV_per_atom": 64}, "notes_on_the_results": {"notes": ["By their coarse meshes of k-points, the list's energies can be several meV off.", "Spins are parallel out to 2.79 Å, and opposed in all of the V–V pairs at 3.90 Å and in none at 3.92 Å. The spins form (110) layers 1.2 to 2.1 Å apart, two up and two down.", "This is the lowest state found from 11 collinear starts. The list's distances and energies, per V, are from rougher runs with fewer k-points, on the structure relaxed from parallel spins. With the two compared states relaxed and with the full k-points, this state lies 12.2 meV per V below parallel spins. The list leaves out further states, from +26 up."]}}